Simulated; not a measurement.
{"formula": "Sc6Ga2C", "space_group": "Fm-3m", "property": "magnetic ground state among collinear orders", "method": {"name": "r²SCAN", "program": "dft", "known_error": "On metals with no moment on V to Ni or in an f shell in our tests, it told rightly whether a magnet has a net moment or is an antiferromagnet in 4 of 7, gave moments to 7 of 18 that have no magnetic order, and made weak magnets' moments several times too large. Its competing phases and elements may have used any of our builds. Put on one zero, their energies agreed within 0.13 meV per atom in nine of ten, but about one magnetic run in fifty ended in another state."}, "notes": ["The moments are spins alone, and a site's is that within a sphere whose radius is about 0.4 of its atom's shortest bond.", "The polarisation is averaged over about 0.1 eV."], "caution": "Some of these results are doubtful; see the notes after them.", "structure": {"cell": {"a": 8.867}, "sites": [["Sc", "24e", 0.247, 0, 0], ["Ga", "8c", 0.25, 0.25, 0.25], ["C", "4a", 0, 0, 0]], "relaxed_in": "r²SCAN", "starting_structure": "a calculated one from the Alexandria database"}, "values": {"magnetic_order": "ferromagnetic", "kind_of_order_is_decided_in_this_method": false, "net_moment_μB_per_formula_unit": 1.1, "magnetisation_T": 0.074, "site_moments_μB": {"Sc": 0.09, "C": -0.05}, "spin_polarisation_at_fermi_level_percent": 25, "list_of_orders": [{"order": "parallel spins", "energy_meV_per_magnetic_atom": -2.7}, {"order": "no moments", "energy_meV_per_magnetic_atom": 0}]}, "ground_state": {"method": "r²SCAN", "program": "dft", "energy_above_hull_meV_per_atom": 33}, "notes_on_the_results": {"notes": ["By their coarse meshes of k-points, the list's energies can be several meV off.", "The magnetic order is undecided, since the lowest states are too close to rank with confidence. One of them has no moments, and the values are for another. DFT often gives a metal weak moments that the real one lacks, so this one's may not be real.", "This is the lowest state found from seven collinear starts. The list's distances and energies, per Sc, are from rougher runs with fewer k-points, on the structure relaxed from parallel spins. With the full k-points, and relaxed only where that promised a gain, the best other state lies 2.5 meV per Sc higher."]}}